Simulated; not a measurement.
{"material": "amorphous SiO₂/largely crystalline HfO₂ with an oxide layer of 50% In and 50% Ti", "family": "dipole layers between amorphous silica and largely crystalline hafnia", "design": {"dopant": "In", "codopant": "Ti", "share": 50}, "added_cations_1e14_per_cm2": {"In": 3.63, "Ti": 3.63}, "method": "Learned potentials made this structure. NEP89 quenched the two films, and PET-MAD relaxed them, and then, with every mass set to 25 u, melted the middle of the stack at 5000 K, held it at 3200 K for 4.5 ps, cooled it to 1400 K in 9 ps and then to 100 K, and relaxed it. r²SCAN at 500 eV (PAW, Γ point, dipole correction) then relaxed it for up to 12 steps, towards 0.12 eV/Å. Atoms tagged 0 stayed where the potentials put them, and those tagged 2 moved as one body. The undoped stacks' and crystalline oxides' values were calculated beforehand in the DFT code, with the same PAW files. A threshold shift is the vacuum step of a blank, which is the same stack with a layer of HfO₂, less this stack's.", "check_against_measurements": "This method missed its check: for six elements, differences between mean shifts were 0.32 V off, where 0.25 was allowed and predicting no change gives 0.44. That supports a large change's direction, and not its size. The other quantities are unchecked. No measured shift was compared for In. Measured with Ti alone, in other stacks: about +0.25 V for 1 nm of its oxide (Maeng et al., Applied Physics Letters 96, 082905, 2010).", "limits": "There is no silicon channel, gate metal or fixed charge, and the layer was put at the interface by hand. The potentials have no explicit long-range electrostatics. PET-MAD's energies favour large dipoles more than r²SCAN's do, so it probably exaggerates differences between layers. The slab's free faces can set its gap. The melt's height is fixed by an assumed volume for each oxide, which the added thickness mostly repeats.", "note": "This is one small glass. Its step scatters from glass to glass by 0.6 to 1.2 V, depending on the layer, so only the mean of many is a prediction. A state's shares are as the DFT code divides it among the atoms, and another division would give other shares.", "zero_of_the_shifts": "The blank only adds HfO₂ to HfO₂, which should shift nothing, yet its vacuum step lies 0.26 ± 0.05 V from that of the stack with no layer, for an unknown cause. So the zero of these shifts is unsure by about that much, and those from the blank were mostly more negative than the measured ones. This layer's mean shift is negative from the blank and positive from the stack with no layer, so the calculation doesn't show which way it moves a threshold.", "threshold_shift_of_all_cells_V": {"mean": -0.048, "standard_error": 0.059, "cells": 126, "mean_from_the_stack_with_no_layer": 0.223}, "r2SCAN": {"vacuum_step_hafnia_less_silica_eV": -1.642, "slab_gap_eV": 3.242, "highest_filled_state_shares": {"O": 0.95, "Si": 0.0, "Hf": 0.04, "In": 0.01, "Ti": 0.0}, "lowest_empty_state_shares": {"O": 0.41, "Si": 0.01, "Hf": 0.06, "In": 0.25, "Ti": 0.27}, "threshold_shift_V": 0.552, "largest_force_left_eV_per_angstrom": 0.091, "dopants": {"In": {"effective_coordination_number": 4.07, "oxygen_bond_angstrom": 2.092, "share_of_its_oxygens_on_Si": 0.19, "share_of_its_oxygens_on_Hf": 0.62}, "Ti": {"effective_coordination_number": 3.86, "oxygen_bond_angstrom": 1.828, "share_of_its_oxygens_on_Si": 0.07, "share_of_its_oxygens_on_Hf": 0.67}}, "Si_O_Si_bridges": 45, "oxygens_on_one_Si": 6, "O_O_bonds": 0}, "structure_from_the_learned_potentials": {"cell_angstrom": [10.5, 10.5, 29.0], "elements": "O O O Si O O Si Si O O O O O O Si O O Si Si O O O Si O O Si Si Si Si O O O Si Si O O O O O O O O O Si O Si O O O O O O Si Si Si O Si O Si O Si O O Si O Si Si O O O O O O O Hf Hf O O O Hf O O O Hf O Hf Hf O O O O Hf O Hf O O Hf O Hf O Hf O O Hf O Hf O O O O O O Hf O O O O Hf Hf Hf O O O O O Hf O Hf O O O Hf Hf Hf O O Hf O Hf O O O O O O In O O O In O O In Ti O Ti O O O Ti O O O O Ti In", "tags": "0101010001001100011110011111000000101000011100110011001110000000111100112121111221111222211111112111122221221222211122112221111212112112212211211111111111111111111111", "positions_angstrom": [[1.491, 1.993, 8.783], [2.553, 3.882, 10.422], [9.067, 2.102, 5.277], [5.092, 8.159, 11.77], [9.126, 8.83, 7.435], [2.558, 5.966, 11.988], [10.117, 4.784, 8.159], [3.852, 3.66, 6.446], [1.049, 8.034, 7.502], [4.994, 8.395, 10.159], [8.272, 7.332, 5.434], [5.706, 0.946, 8.004], [7.422, 2.162, 9.704], [0.401, 10.096, 9.01], [5.2, 6.271, 7.061], [8.322, 10.027, 5.24], [3.523, 3.583, 8.006], [0.755, 0.937, 9.85], [2.124, 4.381, 11.919], [0.564, 4.351, 12.41], [6.18, 9.328, 12.158], [2.605, 4.09, 5.534], [10.39, 8.672, 8.437], [1.574, 0.496, 11.192], [9.239, 6.183, 11.684], [8.48, 2.081, 10.948], [7.515, 9.879, 11.384], [9.49, 4.743, 12.365], [1.323, 4.971, 5.908], [8.034, 4.657, 5.631], [4.728, 7.453, 6.055], [4.507, 6.543, 8.508], [7.152, 0.854, 8.755], [3.943, 8.838, 6.351], [2.492, 7.603, 9.931], [4.949, 4.838, 6.356], [0.285, 4.32, 9.546], [9.481, 3.463, 7.455], [6.614, 1.457, 5.558], [8.233, 0.871, 7.536], [0.058, 4.29, 5.169], [7.299, 10.071, 9.755], [0.595, 10.381, 19.787], [3.872, 7.88, 9.138], [1.112, 4.947, 7.536], [1.286, 8.006, 5.889], [9.897, 1.631, 10.346], [3.316, 0.265, 13.181], [4.82, 10.1, 5.924], [6.773, 6.34, 7.322], [8.653, 3.507, 11.705], [9.968, 7.677, 9.632], [9.26, 3.594, 5.838], [5.319, 1.043, 6.414], [2.013, 3.549, 8.948], [3.505, 8.315, 12.251], [1.752, 0.494, 12.848], [9.29, 6.03, 7.52], [9.034, 8.709, 5.81], [0.013, 8.662, 5.161], [8.076, 6.075, 6.438], [2.578, 8.879, 5.5], [1.52, 6.485, 5.412], [8.101, 0.973, 5.913], [2.988, 6.231, 17.635], [2.293, 7.492, 11.54], [9.782, 7.655, 11.24], [0.764, 7.882, 11.878], [3.565, 8.89, 7.93], [4.25, 2.17, 6.018], [0.943, 9.846, 13.715], [7.94, 0.866, 11.915], [6.973, 5.519, 23.133], [7.555, 4.367, 20.019], [4.261, 5.756, 23.233], [4.864, 8.924, 19.528], [2.69, 6.833, 20.248], [3.442, 9.6, 21.127], [8.724, 8.811, 11.644], [4.378, 1.854, 23.272], [8.285, 0.405, 23.275], [2.496, 0.129, 16.165], [8.353, 7.527, 18.96], [1.886, 0.2, 18.073], [0.076, 4.06, 16.146], [7.043, 7.447, 22.446], [1.479, 3.712, 21.663], [5.34, 7.469, 23.666], [0.059, 3.637, 23.252], [5.154, 3.578, 19.886], [0.762, 8.954, 17.432], [1.135, 3.901, 17.928], [6.319, 9.109, 18.073], [4.436, 3.536, 16.127], [8.394, 1.419, 20.889], [0.327, 5.904, 18.011], [9.636, 9.227, 23.068], [5.984, 10.335, 15.584], [4.077, 5.422, 19.44], [9.93, 3.721, 19.13], [9.553, 1.724, 19.176], [8.102, 8.205, 23.839], [8.388, 6.329, 21.302], [9.252, 5.256, 22.826], [5.768, 2.103, 21.839], [4.168, 0.175, 14.959], [2.792, 2.263, 22.19], [4.972, 5.543, 21.418], [2.273, 4.179, 19.763], [2.407, 5.169, 22.67], [3.056, 0.146, 23.432], [8.56, 9.16, 21.357], [6.463, 4.025, 21.684], [6.629, 3.766, 15.996], [8.361, 7.655, 16.22], [0.213, 7.458, 20.016], [10.335, 6.916, 23.312], [4.251, 9.083, 22.902], [1.682, 7.439, 18.566], [9.484, 9.038, 19.56], [4.709, 3.804, 23.747], [5.569, 0.164, 23.392], [8.096, 3.443, 22.731], [3.142, 9.006, 18.479], [8.803, 10.422, 18.34], [9.231, 5.696, 19.501], [0.632, 1.814, 17.859], [9.463, 1.948, 22.609], [2.747, 3.27, 17.026], [0.284, 0.499, 23.22], [5.59, 6.716, 12.254], [6.825, 3.89, 18.122], [6.905, 0.263, 21.766], [1.354, 8.81, 15.332], [3.274, 8.225, 15.283], [2.954, 7.497, 23.128], [1.765, 0.367, 21.699], [5.683, 7.105, 16.311], [1.371, 6.974, 21.921], [5.876, 8.918, 21.499], [0.404, 2.018, 21.097], [0.095, 5.234, 21.246], [0.913, 8.943, 22.035], [5.777, 0.393, 19.885], [7.92, 2.199, 18.012], [6.994, 0.45, 17.203], [5.291, 2.054, 17.712], [8.058, 5.427, 17.658], [8.961, 4.75, 13.95], [9.635, 5.965, 16.009], [5.05, 4.816, 17.727], [5.319, 7.033, 19.29], [4.75, 5.021, 12.961], [7.132, 7.474, 17.428], [3.041, 1.191, 19.455], [4.729, 1.827, 19.413], [8.52, 2.019, 14.677], [6.273, 3.673, 13.205], [4.438, 2.058, 14.933], [4.015, 6.733, 16.092], [4.098, 5.256, 15.018], [3.19, 3.715, 12.886], [0.596, 7.077, 15.149], [1.165, 1.901, 13.374], [7.503, 3.487, 14.421], [10.467, 2.636, 14.723]]}, "structure_after_r2SCAN": {"cell_angstrom": [10.5, 10.5, 29.0], "elements": "O O O Si O O Si Si O O O O O O Si O O Si Si O O O Si O O Si Si Si Si O O O Si Si O O O O O O O O O Si O Si O O O O O O Si Si Si O Si O Si O Si O O Si O Si Si O O O O O O O Hf Hf O O O Hf O O O Hf O Hf Hf O O O O Hf O Hf O O Hf O Hf O Hf O O Hf O Hf O O O O O O Hf O O O O Hf Hf Hf O O O O O Hf O Hf O O O Hf Hf Hf O O Hf O Hf O O O O O O In O O O In O O In Ti O Ti O O O Ti O O O O Ti In", "tags": "0101010001001100011110011111000000101000011100110011001110000000111100112121111221111222211111112111122221221222211122112221111212112112212211211111111111111111111111", "positions_angstrom": [[1.491, 1.993, 8.783], [2.598, 3.908, 10.395], [9.067, 2.102, 5.277], [5.079, 8.261, 11.758], [9.126, 8.83, 7.435], [2.604, 6.051, 11.92], [10.117, 4.784, 8.159], [3.852, 3.66, 6.446], [1.049, 8.034, 7.502], [4.992, 8.447, 10.144], [8.272, 7.332, 5.434], [5.706, 0.946, 8.004], [7.495, 2.166, 9.696], [0.424, 10.084, 9.009], [5.2, 6.271, 7.061], [8.322, 10.027, 5.24], [3.523, 3.583, 8.006], [0.821, 0.914, 9.84], [2.259, 4.46, 11.884], [0.703, 4.408, 12.392], [6.155, 9.44, 12.168], [2.605, 4.09, 5.534], [10.39, 8.672, 8.437], [1.77, 0.514, 11.096], [9.288, 6.199, 11.616], [8.554, 2.076, 10.942], [7.52, 9.925, 11.403], [9.633, 4.78, 12.281], [1.323, 4.971, 5.908], [8.034, 4.657, 5.631], [4.728, 7.453, 6.055], [4.507, 6.543, 8.508], [7.152, 0.854, 8.755], [3.943, 8.838, 6.351], [2.486, 7.669, 9.92], [4.949, 4.838, 6.356], [0.283, 4.322, 9.546], [9.481, 3.463, 7.455], [6.614, 1.457, 5.558], [8.233, 0.871, 7.536], [0.058, 4.29, 5.169], [7.302, 10.09, 9.773], [1.095, 10.81, 19.6], [3.878, 7.892, 9.137], [1.112, 4.947, 7.536], [1.286, 8.006, 5.889], [9.97, 1.561, 10.409], [3.638, 0.508, 13.007], [4.82, 10.1, 5.924], [6.773, 6.34, 7.322], [8.808, 3.503, 11.69], [9.955, 7.695, 9.63], [9.26, 3.594, 5.838], [5.319, 1.043, 6.414], [2.021, 3.545, 8.944], [3.493, 8.417, 12.237], [2.05, 0.641, 12.725], [9.29, 6.03, 7.52], [9.034, 8.709, 5.81], [0.013, 8.662, 5.161], [8.076, 6.075, 6.438], [2.578, 8.879, 5.5], [1.52, 6.485, 5.412], [8.101, 0.973, 5.913], [3.519, 6.601, 17.48], [2.29, 7.573, 11.528], [9.784, 7.7, 11.232], [0.757, 7.949, 11.877], [3.565, 8.89, 7.93], [4.25, 2.17, 6.018], [1.311, 9.989, 13.629], [7.958, 0.908, 11.934], [7.536, 5.938, 22.949], [8.103, 4.798, 19.833], [4.824, 6.175, 23.049], [5.407, 9.346, 19.332], [3.241, 7.234, 20.081], [4.0, 10.008, 20.948], [8.703, 8.826, 11.654], [4.941, 2.272, 23.088], [8.848, 0.823, 23.091], [3.01, 0.437, 15.984], [8.879, 7.913, 18.756], [2.41, 0.603, 17.892], [0.615, 4.411, 15.947], [7.606, 7.865, 22.262], [2.042, 4.131, 21.48], [5.903, 7.888, 23.482], [0.622, 4.055, 23.068], [5.722, 3.977, 19.705], [1.272, 9.325, 17.31], [1.633, 4.276, 17.752], [6.839, 9.55, 17.837], [4.905, 3.796, 16.038], [8.943, 1.845, 20.714], [0.863, 6.279, 17.859], [10.199, 9.645, 22.884], [6.478, 10.728, 15.346], [4.621, 5.815, 19.268], [10.464, 4.102, 18.964], [10.081, 2.107, 18.998], [8.665, 8.623, 23.655], [8.951, 6.748, 21.118], [9.814, 5.675, 22.643], [6.332, 2.522, 21.655], [4.64, 0.471, 14.725], [3.355, 2.682, 22.007], [5.535, 5.962, 21.234], [2.817, 4.597, 19.586], [2.97, 5.588, 22.486], [3.619, 0.564, 23.248], [9.124, 9.579, 21.174], [7.026, 4.444, 21.501], [7.072, 4.037, 15.859], [8.896, 8.069, 16.02], [0.752, 7.873, 19.845], [10.898, 7.335, 23.128], [4.814, 9.502, 22.718], [2.228, 7.818, 18.41], [10.023, 9.429, 19.338], [5.272, 4.222, 23.563], [6.132, 0.583, 23.209], [8.659, 3.862, 22.547], [3.662, 9.409, 18.325], [9.331, 10.818, 18.119], [9.78, 6.096, 19.335], [1.12, 2.184, 17.644], [10.026, 2.367, 22.425], [3.268, 3.529, 16.995], [0.847, 0.917, 23.036], [5.638, 6.843, 12.227], [7.36, 4.297, 17.957], [7.468, 0.682, 21.583], [1.89, 9.074, 15.24], [3.837, 8.533, 15.178], [3.518, 7.915, 22.944], [2.328, 0.786, 21.515], [6.26, 7.379, 16.12], [1.934, 7.392, 21.737], [6.439, 9.336, 21.315], [0.964, 2.44, 20.916], [0.644, 5.64, 21.053], [1.476, 9.361, 21.851], [6.312, 0.804, 19.724], [8.436, 2.605, 17.862], [7.601, 0.877, 16.883], [5.807, 2.392, 17.542], [8.611, 5.788, 17.445], [9.196, 4.85, 13.884], [10.096, 6.288, 15.864], [5.559, 5.185, 17.549], [5.844, 7.455, 19.088], [4.967, 5.062, 12.868], [7.657, 7.927, 17.22], [3.556, 1.576, 19.291], [5.255, 2.221, 19.247], [8.921, 2.159, 14.782], [6.564, 3.816, 13.095], [4.83, 2.367, 14.773], [4.574, 7.016, 15.939], [4.517, 5.496, 14.915], [3.357, 3.844, 12.848], [1.15, 7.333, 15.099], [1.382, 2.024, 13.21], [7.817, 3.561, 14.301], [10.851, 2.889, 14.637]]}, "run_times": ["melt and quench of 2 cells with the learned potential PET-MAD, 64 runs (166 atoms): 2,006 to 6,057 s each on 4 vCPUs (AMD EPYC, Intel Xeon).", "r²SCAN relaxation, 127 runs (166 atoms): 87 to 971 s each on 16 vCPUs (AMD EPYC, Intel Xeon).", "HSE06 single point, 4 runs (166 atoms): 554 to 1,938 s each on 16 vCPUs (AMD EPYC, Intel Xeon)."]}